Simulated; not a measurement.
{"formula": "Ta2PdPt9", "space_group": "P4/mmm", "property": "electric field gradients and quadrupole couplings", "method": {"name": "r²SCAN", "program": "our DFT code", "known_error": "In our tests on 74 crystals, 83 quadrupole couplings of various elements lay typically 10% from the measured ones, and within 25% four times in five, though small ones can be far off."}, "notes": ["The gradients are for atoms at rest. Vzz is the tensor's principal value of largest size. A coupling is the size of eQVzz/h, for the isotope's tabulated quadrupole moment Q (Stone, IAEA, INDC(NDS)-0833, 2021). A site's number counts its element's sites in the structure's order. The gradients are calculated with harder PAW data than usual, which can change the gradients at elements other than Pt by about a tenth.", "Spin–orbit coupling is left out, which can move the gradients at and beside Ta and Pt. In our tests it moved some heavy elements' by next to nothing, and Bi's in Bi₂Se₃ by over half."], "caution": "Some of these results are doubtful; see the notes after them.", "structure": {"cell": {"a": 3.963, "c": 11.839}, "sites": [["Ta", "2g", 0, 0, 0.3243], ["Pd", "1a", 0, 0, 0], ["Pt", "1c", 0.5, 0.5, 0], ["Pt", "2e", 0, 0.5, 0.5], ["Pt", "2h", 0.5, 0.5, 0.3366], ["Pt", "4i", 0, 0.5, 0.1724]], "relaxed_in": "r²SCAN", "starting_structure": "a calculated one from the Alexandria database"}, "values": {"sites": {"Ta": {"Vzz_1e21_V_per_m2": -2.13, "asymmetry": 0.0, "isotope": "181Ta", "quadrupole_coupling_size_MHz": 163, "highest_NQR_line_MHz": 35.0}, "Pd": {"Vzz_1e21_V_per_m2": -2.72, "asymmetry": 0.0, "isotope": "105Pd", "quadrupole_coupling_size_MHz": 43.5, "highest_NQR_line_MHz": 13.0}}}, "ground_state": {"method": "r²SCAN", "program": "our DFT code", "energy_above_hull_meV_per_atom": 6, "magnetic_order": "none"}, "notes_on_the_results": {"notes": ["At Pt1, a coarser mesh of k-points changes the gradient by 15%.", "By Löwdin's projections, Pt2's d orbitals hold 8.96 electrons, and dxy + dx²−y² − (dxz + dyz)/2 − dz² is −0.01, with z along the axis of Vzz; Pt3's d orbitals hold 8.93 electrons, and dxy + dx²−y² − (dxz + dyz)/2 − dz² is −0.04, with z along the axis of Vzz; Pt4's d orbitals hold 8.92 electrons, and dxy + dx²−y² − (dxz + dyz)/2 − dz² is −0.03, with z along the axis of Vzz. These counts move charge from anions to cations, so they compare only between sites with like neighbours, and to about 0.03 electron. A positive imbalance makes Vzz more positive, but uneven p orbitals, which aren't counted, often outweigh it.", "The gradient at Pd, Pt1, Pt2, Pt3 and Pt4 is what is left of large parts that cancel. In our repeats of gradients over 0.3 × 10²¹ V/m² that passed our other checks, our DFT code's and VASP's sizes differed by over a quarter at 3 of 36 sites of Pd and 12 of 55 of Pt.", "At Ta and Pd, a coarser mesh of k-points may change the gradient by up to a quarter, or by 0.04 × 10²¹ V/m² where it is small."]}, "run_times": {"this_property": ["Our DFT code, r²SCAN single point with electric field gradients (12 atoms, 1,014 k-points, 800 eV cutoff): 49 s on 16 vCPUs (AMD EPYC).", "Our DFT code, r²SCAN single point with electric field gradients (12 atoms, 486 k-points, 800 eV cutoff): 84 s on 4 vCPUs (AMD EPYC).", "Our DFT code, r²SCAN single point (12 atoms, 486 k-points): 31 s on 4 vCPUs (AMD EPYC).", "Together these used 21 vCPU-minutes."]}}